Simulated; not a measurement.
{"formula": "C8H24Cl4N2Pb", "space_group": "Cmc2_1", "property": "surface energy and band edges", "of": {"face": "(0 0 1)", "terminations": ["2 H, with 2 H at 0.53 Å and Cl at 0.64 Å beneath it as cut", "2 H, with Cl at 0.24 Å beneath it as cut"]}, "method": {"name": "r²SCAN+rVV10 on a slab", "program": "dft"}, "notes": ["The cut parts a slightly buckled plane of atoms, and a face that ends in the whole plane can have very different values.", "The slab's two sides differ, so its energy and stress are their means, and any pair of numbers is in the order of the terminations.", "The slab is bare and stoichiometric. A learned potential (PET-OMat) chose its cut.", "The values leave out spin–orbit coupling.", "The remaining notes are on the crystal's structure and ground state.", "Without spin–orbit coupling, the gap in r²SCAN+rVV10 of a halide of Tl or Pb is typically about 10% too narrow.", "With spin–orbit coupling a gap in r²SCAN+rVV10 is usually too narrow, so it needn't be nearer the real one than the gap without."], "caution": "Some of these results are doubtful; see the notes after them.", "structure": {"cell": {"a": 27.25, "b": 7.938, "c": 7.722}, "sites": [["N", "8b", 0.0874, 0.1628, -0.0041], ["H", "8b", 0.0503, 0.1766, 0.0081], ["H", "8b", 0.0959, 0.1826, 0.8664], ["H", "8b", 0.0959, 0.0393, 0.0276], ["H", "8b", 0.1021, 0.259, 0.2428], ["H", "8b", 0.1011, 0.4108, 0.0745], ["H", "8b", 0.1789, 0.1349, 0.1116], ["H", "8b", 0.1786, 0.2958, 0.9549], ["H", "8b", 0.1867, 0.3482, 0.3462], ["H", "8b", 0.1844, 0.511, 0.1923], ["H", "8b", 0.228, 0.0553, 0.7779], ["H", "8b", 0.2378, 0.0958, 0.5557], ["H", "8b", 0.236, 0.2636, 0.7045], ["Pb", "4a", 0, 0.2629, 0.567], ["C", "8b", 0.1135, 0.2848, 0.1099], ["C", "8b", 0.1684, 0.2664, 0.0888], ["C", "8b", 0.1965, 0.3808, 0.2127], ["C", "8b", 0.2516, 0.3662, 0.1867], ["Cl", "4a", 0, 0.0475, 0.2637], ["Cl", "4a", 0, 0.4169, 0.8975], ["Cl", "8b", 0.1058, 0.2255, 0.5939]], "relaxed_in": "r²SCAN+rVV10", "starting_structure": "a measured one from the Crystallography Open Database", "slab": {"atoms": 234, "thickness_A": 23.2, "surface_cell": {"a": 7.94, "b": 14.19, "gamma": 73.8}}}, "values": {"mean_surface_energy_J_per_m2": null, "ionisation_energy_eV": null, "electron_affinity_eV": null}, "ground_state": {"method": "r²SCAN+rVV10", "program": "dft", "energy_above_hull_meV_per_atom": 46, "magnetic_order": "none"}, "notes_on_the_results": {"notes": ["As cut, the slab has an electric field inside, from a polar cut or from charge that passes between its sides, and it wasn't relaxed. Another termination of this face needn't have one. Such a field tilts a slab's levels, and makes its energy depend on its thickness. So its figures are unreliable, and none is given as a value.", "The cut breaks 1.8 Pb–Cl (2.83 to 2.90 Å) bonds per nm², besides 1.8 H–Cl (2.15 Å) contacts, for the two new faces together."], "on_the_method": {"known_error": "None applies, since it gives no value."}}, "run_times": {"this_property": ["The learned potential PET-OMat, first guess at the structure, which DFT may not use (78 atoms): 22 s on 4 vCPUs (Intel Xeon).", "The learned potential PET-OMat, screening and relaxations of candidate slabs, 8 runs: from 8 s (at most 128 atoms) to 28 min (at most 200 atoms, 5 faces) on 16 vCPUs, summing to 67 min.", "r²SCAN+rVV10 relaxation in a fixed cell, 4 runs (cell with vacuum): from 58 s (156 atoms, 9 k-points, 7 steps) to 3.6 min (234 atoms, 6 k-points, 13 steps) on 16 vCPUs, summing to 7.6 min.", "r²SCAN+rVV10 single point, 15 runs: from 8 s (78 atoms, 4 k-points, cell with vacuum) to 7.1 min (234 atoms, 28 k-points, cell with vacuum) on 16 vCPUs, summing to 19 min.", "r²SCAN+rVV10 single point with band energies, 4 runs: from 12 s (78 atoms, 9 k-points, bands at 1 k-point) to 4.5 min (234 atoms, 6 k-points, bands at 14 k-points, cell with vacuum) on 16 vCPUs, summing to 6.0 min.", "HSE06 single point with band energies (78 atoms, 9 k-points, bands at 3 k-points): 60 s on 32 vCPUs (Intel Xeon).", "HSE06 single point, 2 runs (cell with vacuum): 39 s (78 atoms, 4 k-points) and 84 s (156 atoms, 2 k-points) on 16 vCPUs (AMD EPYC).", "Together these used 28 vCPU-hours.", "These runs were for 5 cuts of its faces together."]}}